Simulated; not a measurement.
{"formula": "LiHgUCl6", "space_group": "P312", "property": "band gap", "method": {"name": "HSE06, without phonons or spin–orbit coupling", "program": "dft", "known_error": "We have no test on such magnets, and in our tests on four magnetic dioxides of actinides HSE06 missed the measured gap by 0.3 eV on average."}, "notes": ["Whether the gap is direct is judged in the zone of the magnetic cell, which is twice as large as the crystal's primitive cell and folds its bands.", "Spin–orbit coupling, which is left out, splits a partly filled f shell, and may change this gap markedly.", "The remaining notes are on the crystal's structure and ground state.", "A partly filled 5f shell has several states in r²SCAN, and a calculation can end in one that is up to 0.1 eV per atom above the lowest, with another gap and another ranking of the magnetic orders. In our tests against measurement, r²SCAN bound uranium's fluorides and chlorides too strongly, by 0.06 to 0.24 eV per atom, and most at its highest valences.", "The ground state's moments on uranium are the spins alone, without the orbital moments that spin–orbit coupling brings. The real moments on uranium, and their order, may be quite different, or they may vanish.", "r²SCAN puts the filled 5f levels of uranium too high and the empty ones too low, so the real gap may be much wider than r²SCAN's, as it was by 1.5 to 2 eV in our tests of three dioxides.", "r²SCAN+rVV10 can choose the wrong magnetic order, or give one to a crystal that really has none."], "caution": "The crystal's structure or ground state is in some doubt; see the notes after the results.", "structure": {"cell": {"a": 6.433, "c": 8.201}, "sites": [["Li", "1a", 0, 0, 0], ["Hg", "1d", "1/3", "2/3", 0.5], ["U", "1e", "2/3", "1/3", 0], ["Cl", "6l", 0.3362, 0.0183, 0.1769]], "relaxed_in": "r²SCAN+rVV10", "starting_structure": "a calculated one from the Alexandria database"}, "values": {"band_gap_eV": 1.59, "gap_type": "direct", "least_direct_gap_eV": 1.59, "band_gap_with_spin_orbit_eV": null}, "ground_state": {"method": "r²SCAN+rVV10", "program": "dft", "energy_above_hull_meV_per_atom": 124, "band_gap_eV": 1.06, "band_gap_with_spin_orbit_eV": 0.85, "magnetic_order": "antiferromagnetic"}, "notes_on_the_results": {"notes": ["HSE06 with spin–orbit coupling isn't set up here for magnets. The change that the coupling makes in r²SCAN+rVV10 would leave a gap of 1.38 eV, but what it does to this partly filled shell there needn't hold in HSE06.", "The remaining notes are on the crystal's structure and ground state.", "The crystal's strongest bonds, judged by their lengths, formed layers before its relaxation, and now form a three-dimensional network."]}, "run_times": {"this_property": ["HSE06 single point with band energies (18 atoms, 12 k-points, bands at 4 k-points, spin-polarised): 6.1 min on 16 vCPUs (Intel Xeon).", "HSE06 single point with band energies (18 atoms, 12 k-points, bands at 4 k-points, spin-polarised): 2.2 min on 32 vCPUs (Intel Xeon).", "PBEsol+U single point, 2 runs (18 atoms, 9 k-points, spin-polarised): 11 s each on 4 vCPUs (Intel Xeon).", "PBEsol+U search for the lowest filling of the orbitals (18 atoms, 9 k-points, spin-polarised, light settings): 32 s on 4 vCPUs (AMD EPYC).", "Together these used 2.9 vCPU-hours."]}}